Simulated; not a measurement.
{"formula": "Rb2Ag2PaTe4", "space_group": "C2/m", "property": "effective masses", "method": {"name": "r²SCAN+rVV10 without spin–orbit coupling or phonons, as the bare bands' conductivity masses, averaged over each edge's carriers at 300 K", "program": "The DFT code and BoltzTraP2 26.3.1"}, "notes": ["A carrier's mass is the harmonic mean over directions.", "The distance to the next band is the least at one k-point, among the states within 0.1 eV of the edge.", "The masses are averaged over magnetic domains.", "The moments are held in their order, which a real crystal may have lost at 300 K. Another order, even of nearly the same energy, can halve or double a heavy mass.", "Values are capped at 50 mₑ. A heavier mass is only rough, and the interpolation's noise can make it far too light.", "In reality an actinide's 5f bands are much changed by spin–orbit coupling and by correlation, which are left out, so the figures for any edge that is made of them are only a rough guide.", "The remaining notes are on the crystal's structure and ground state.", "Few compounds of Pa have been made, so a missing competing phase is likelier than usual.", "A partly filled 5f shell has several states in r²SCAN, and a calculation can end in one that is up to 0.1 eV per atom above the lowest, with another gap and another ranking of the magnetic orders.", "With moments on an open 5f shell, the gap in r²SCAN+rVV10 was typically one to two thirds of HSE06's in our tests, both without spin–orbit coupling, which may narrow them.", "With spin–orbit coupling a gap in r²SCAN+rVV10 is usually too narrow, so it needn't be nearer the real one than the gap without.", "r²SCAN+rVV10 can choose the wrong magnetic order, or give one to a crystal that really has none."], "caution": "Some of these results are doubtful; see the notes after them.", "values": {"electron_mass_mₑ": 6.2, "electron_masses_by_direction_mₑ": {"along b": 4.2, "at 15° from c": 4.7, "at 15° from the normal to the bc plane": 29}, "electron_density_of_states_mass_mₑ": 7.8, "effective_density_of_conduction_states_at_300_K_per_cm3": 5.5e+20, "distance_to_the_next_conduction_band_of_its_spin_eV": 0.08, "hole_mass_mₑ": "over 50", "hole_masses_by_direction_mₑ": {"along b": "over 50", "at 6° from a": "over 50", "at 6° from the normal to the ab plane": "over 50"}, "hole_density_of_states_mass_mₑ": 20, "effective_density_of_valence_states_at_300_K_per_cm3": 2.3e+21, "distance_to_the_next_valence_band_of_its_spin_eV": 0.3}, "structure": {"cell": {"a": 16.398, "b": 4.522, "c": 8.607, "beta": 109.73}, "sites": [["Rb", "4i", 0.1347, 0, 0.5721], ["Ag", "4i", 0.3152, 0, 0.0116], ["Pa", "2a", 0, 0, 0], ["Te", "4i", 0.1964, 0, 0.196], ["Te", "4i", 0.4861, 0, 0.24]], "relaxed_in": "r²SCAN+rVV10", "starting_structure": "a calculated one from the Alexandria database"}, "ground_state": {"method": "r²SCAN+rVV10", "program": "dft", "energy_above_hull_meV_per_atom": 0, "magnetic_order": "antiferromagnetic"}, "notes_on_the_results": {"notes": ["Holes: 120 mₑ along b, 180 at 6° from a and 1200 at 6° from the normal to the ab plane, with a harmonic mean of 210. Their density-of-states mass, with all bands and valleys, is 20.5 mₑ. At the edge's own wavevector, the next band of its spin lies 0.85 eV lower. Among the states within 0.1 eV of the edge, that vertical distance falls to about 0.30 eV.", "The magnetic cell is twice as large as the crystal's primitive cell. That folds the bands, so the next band can be the same one, brought from another wavevector.", "The remaining notes are on the crystal's structure and ground state.", "The ground state's moments on protactinium are the spins alone, without the orbital moments that spin–orbit coupling brings. The real moments on protactinium, and their order, may be quite different, or they may vanish.", "The ground state's band edges weren't searched for again with spin–orbit coupling, so its gap with that may be too wide."], "on_the_method": {"known_error": "We have no test on magnets or on bands as narrow as its electrons' and holes', whose masses depend strongly on the functional, and whose real carriers often hop as small polarons."}}, "run_times": {"this_property": ["r²SCAN+rVV10 single point with band energies, 6 runs (18 atoms, 64 k-points, spin-polarised): from 38 s (bands at 1 k-point) to 8.8 min (bands at 320 k-points) on 16 vCPUs, summing to 19 min.", "BoltzTraP2, band interpolation and Boltzmann transport (18 atoms, 12 bands, 452 irreducible k-points): 8 s on 4 vCPUs (AMD EPYC).", "Together these used 5.2 vCPU-hours."]}}